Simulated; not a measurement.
{"formula": "Pt2AgIn", "space_group": "P4/mmm", "property": "orbital make-up of the electronic states", "method": {"name": "r²SCAN, with Löwdin's projections of the states", "program": "our DFT code", "known_error": "In our tests on 61 crystals, our DFT code and VASP agreed within 0.05 eV on a centre and 1 point on a share nine times in ten, but another choice of orbitals often changes a share by 10 to 60% of itself, and typically moves a centre by 0.1 eV, or by 0.3 for an early metal's d and 0.7 for a metal's p."}, "notes": ["Our DFT code projects the states on free atoms' orbitals, made orthogonal by Löwdin's method, and our own script averages over energy, so counts and shares are approximate.", "A shell's centre is the mean energy of the middle 80% of its filled states, over all its element's atoms, and its marks are the means around their 10% and 90% points. Its count includes its share of the bonds, so a formally empty shell has one too.", "Energies are from the Fermi level, and states are counted down to −12 eV, or −17 for In 5s and In 5p. A shell may have gaps between its marks, so its centre is a mean and needn't be a level. Weight in a distant band can pull a mark far out, and the centre too.", "Densities of states are of both spins, and are converged to about 5%, except beside narrow peaks and in dips. Those at the Fermi level are averaged over about 0.1 eV, so beside a steep edge they take in its tail.", "The rest of the states lies in shells that aren't named, such as most elements' outer s, or in no orbital, as between the atoms. Most metals' empty p shells aren't projected on, so their neighbours' counts and shares take in part of that weight.", "These states are calculated without spin–orbit coupling, which would split In 5p and Pt 5d."], "structure": {"cell": {"a": 4.141, "c": 3.889}, "sites": [["Pt", "2e", 0, 0.5, 0.5], ["Ag", "1a", 0, 0, 0], ["In", "1c", 0.5, 0.5, 0]], "relaxed_in": "r²SCAN", "starting_structure": "a calculated one, made by putting other elements into a structure from the Materials Project or the Crystallography Open Database and relaxing it with the learned potential PET-OMat"}, "values": {"filled_shells": {"Pt 5d": {"electrons_per_atom": 9.1, "centre_eV": -2.9, "lower_mark_eV": -5.3, "upper_mark_eV": -1.2}, "Ag 4d": {"electrons_per_atom": 9.8, "centre_eV": -4.84, "lower_mark_eV": -6.0, "upper_mark_eV": -2.5}, "In 5s": {"electrons_per_atom": 1.2, "centre_eV": -6.3, "lower_mark_eV": -8.9, "upper_mark_eV": -0.9}, "In 5p": {"electrons_per_atom": 2.1, "centre_eV": -4.49, "lower_mark_eV": -7.2, "upper_mark_eV": -1.3}}, "states_at_the_fermi_level_per_eV_per_atom": 0.25, "mean_states_per_eV_per_atom_in_ranges_from_the_fermi_level": {"−1.5 to 0 eV": 0.67, "−0.3 to 0 eV": 0.25, "0 to 0.3 eV": 0.22, "0 to 1.5 eV": 0.29}, "shares_at_the_fermi_level_percent": {"Pt 5d": 46, "In 5p": 21, "In 5s": 9, "Ag 4d": 6, "the rest": 17}, "states_at_the_fermi_level_per_eV_per_atom_of_its_element": {"Pt 5d": 0.23, "Ag 4d": 0.06, "In 5s": 0.094, "In 5p": 0.21}}, "ground_state": {"method": "r²SCAN", "program": "our DFT code", "energy_above_hull_meV_per_atom": 22, "magnetic_order": "none"}, "notes_on_the_results": {"notes": ["Within 1.5 eV of the Fermi level the density of states, per eV and atom and averaged over about 0.1 eV, is highest (1.28) at −1.10 eV. Within 1.5 eV of the Fermi level it is lowest (0.18) at +0.40 eV."]}, "run_times": {"this_property": ["Our DFT code, r²SCAN single point with density of states (4 atoms, 9×9×9 k-mesh, 4,352-point k-mesh for the density of states): 22 s on 4 vCPUs (AMD EPYC)."]}}